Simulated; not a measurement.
{"formula": "PbPaVO5", "space_group": "C2/c", "property": "effective masses", "method": {"name": "r²SCAN without spin–orbit coupling or phonons, as the bare bands' conductivity masses, averaged over each edge's carriers at 300 K", "program": "The DFT code and BoltzTraP2 26.3.1", "known_error": "We have no test on magnets or on bands as narrow as its holes', whose masses depend strongly on the functional, and whose real carriers often hop as small polarons."}, "notes": ["A carrier's mass is the harmonic mean over directions.", "The distance to the next band is the least at one k-point, among the states within 0.1 eV of the edge.", "A density-of-states mass is that of one band with both spins which would hold as many carriers.", "The moments are held in their order, which a real crystal may have lost at 300 K. Another order, even of nearly the same energy, can halve or double a heavy mass.", "In reality an actinide's 5f bands are much changed by spin–orbit coupling and by correlation, which are left out, so the figures for any edge that is made of them are only a rough guide.", "Coordinates of k are in the reciprocal axes of the conventional cell.", "The remaining notes are on the crystal's structure and ground state.", "Few compounds of Pa have been made, so a missing competing phase is likelier than usual.", "With spin–orbit coupling a gap in r²SCAN is usually too narrow, so it needn't be nearer the real one than the gap without.", "r²SCAN can choose the wrong magnetic order, or give one to a crystal that really has none."], "caution": "Some of these results are doubtful; see the notes after them.", "structure": {"cell": {"a": 7.187, "b": 9.833, "c": 8.019, "beta": 113.94}, "sites": [["Pb", "4e", 0, 0.3292, 0.25], ["Pa", "4a", 0, 0, 0], ["V", "4e", 0, 0.6833, 0.25], ["O", "4e", 0, 0.0843, 0.25], ["O", "8f", 0.1063, 0.2044, 0.6189], ["O", "8f", 0.1875, 0.4381, 0.9129]], "relaxed_in": "r²SCAN", "starting_structure": "a calculated one from the Alexandria database"}, "values": {"electron_mass_mₑ": 2.0, "electron_masses_by_direction_mₑ": {"at 4° from [101]": 1.0, "along b": 2.6, "at 3° from [10−1]": 7.3}, "electron_density_of_states_mass_mₑ": 2.1, "effective_density_of_conduction_states_at_300_K_per_cm3": 7.7e+19, "conduction_bottom_at": "Γ", "distance_to_the_next_conduction_band_of_its_spin_eV": 0.33, "distance_to_the_conduction_bottom_of_the_other_spin_eV": 0.08, "hole_mass_mₑ": 3.7, "hole_masses_by_direction_mₑ": {"at 13° from [10−1]": 1.9, "at 6° from [101]": 4.2, "along b": 28}, "hole_density_of_states_mass_mₑ": 2.6, "effective_density_of_valence_states_at_300_K_per_cm3": 1.1e+20, "valence_top_at": "zone-boundary point k = (0, 1, 0)", "distance_to_the_next_valence_band_of_its_spin_eV": 0.09, "distance_to_the_valence_top_of_the_other_spin_eV": "over 3"}, "ground_state": {"method": "r²SCAN", "program": "dft", "energy_above_hull_meV_per_atom": 144, "magnetic_order": "ferromagnetic", "kind_of_order_is_decided_in_this_method": false}, "notes_on_the_results": {"notes": ["Holes, whose edge lies at the zone-boundary point k = (0, 1, 0): 1.86 mₑ at 13° from [10−1], 4.20 at 6° from [101] and 27.9 along b, with a harmonic mean of 3.70. Their density-of-states mass, that of one band with both spins which would hold as many carriers as all their valleys do, is 2.64 mₑ. At the edge's own wavevector, the next band of its spin lies 0.24 eV lower. Among the states within 0.1 eV of the edge, that vertical distance falls to about 0.09 eV. The other spin's edge lies about 3.07 eV lower.", "HSE06 puts the valence top at Γ, so the holes' masses may differ from these.", "The gap of these bands, 0.43 eV, is well under HSE06's, 2.05, but HSE06 can overstate the gaps of such compounds, so either may be the nearer.", "The real crystal may be a metal, without these band edges.", "The remaining notes are on the crystal's structure and ground state.", "The magnetic order is undecided, since the lowest states are too close to rank with confidence.", "The gap depends on the order: in r²SCAN and on the same k-points, another state, with opposed spins and no net moment, has a gap that is 0.19 eV wider.", "Without a U, the gap in r²SCAN of a compound with moments on an open d shell can be several times too narrow."]}, "run_times": {"this_property": ["r²SCAN single point with band energies, 6 runs (16 atoms, 160 k-points, spin-polarised): from 20 s (bands at 1 k-point) to 2.0 min (bands at 320 k-points) on 16 vCPUs (Intel Xeon), summing to 5.8 min.", "BoltzTraP2, band interpolation and Boltzmann transport (16 atoms, 8 bands, 479 irreducible k-points): 7 s on 4 vCPUs (AMD EPYC).", "Together these used 94 vCPU-minutes."]}}